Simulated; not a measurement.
{"formula": "KNaNpSe3", "space_group": "P2_1/m", "property": "Mössbauer parameters", "of": {"nucleus": "237Np"}, "method": {"name": "r²SCAN+rVV10", "program": "dft", "known_error": "In our tests its isomer shifts missed 6 measured ones by 6 mm/s on average, of a range of 92."}, "notes": ["The parameters are for atoms at rest. They are calculated with harder PAW data than usual. Velocities are for the γ ray of 59.54 keV. The coupling is eQVzz, for the ground level's tabulated quadrupole moment Q of +3886 mb (Stone, IAEA, INDC(NDS)-0833, 2021).", "The isomer shift is against NpAl₂, from the density at the nucleus by a straight line that is fitted to the measured shifts of 6 sites. So few sites, of which only one is in a metal, make the known error itself unsure. The one of Np(VI) was missed by 16 mm/s when it was left out of the fit. We haven't compared this nucleus's calculated couplings with measured ones.", "Spin–orbit coupling is left out, which can move the gradients at and beside Np. In our tests it moved some heavy elements' by next to nothing, and Bi's in Bi₂Se₃ by over half.", "The gradients are those of the magnetic state, whose order, uneven filling of the orbitals or slight distortion can give a site a gradient or an asymmetry that the structure's symmetry forbids.", "The remaining notes are on the crystal's structure and ground state.", "A partly filled 5f shell has several states in r²SCAN, and a calculation can end in one that is up to 0.1 eV per atom above the lowest, with another gap and another ranking of the magnetic orders.", "The ground state's moments on neptunium are the spins alone, without the orbital moments that spin–orbit coupling brings. The real moments on neptunium, and their order, may be quite different, or they may vanish.", "r²SCAN puts the filled 5f levels of neptunium too high and the empty ones too low, so the real gap may be much wider than r²SCAN's.", "r²SCAN+rVV10 can choose the wrong magnetic order, or give one to a crystal that really has none."], "values": {"sites": {"Np": {"isomer_shift_mm_per_s": 0, "quadrupole_coupling_mm_per_s": null}}}, "structure": {"cell": {"a": 7.837, "b": 4.246, "c": 10.139, "beta": 92.92}, "sites": [["K", "2e", 0.0781, 0.25, 0.1656], ["Na", "2e", 0.7616, 0.25, 0.5061], ["Np", "2e", 0.4152, 0.25, 0.8163], ["Se", "2e", 0.1206, 0.25, 0.6675], ["Se", "2e", 0.4387, 0.25, 0.3249], ["Se", "2e", 0.7015, 0.25, 0.0121]], "relaxed_in": "r²SCAN+rVV10", "starting_structure": "a calculated one from the Alexandria database"}, "ground_state": {"method": "r²SCAN+rVV10", "program": "dft", "energy_above_hull_meV_per_atom": 39, "magnetic_order": "antiferromagnetic"}, "notes_on_the_results": {"notes": ["At Np the calculation gives a quadrupole coupling eQVzz of +16.77 mm/s, from Vzz = +8.57 at 88° to its shortest bond (to Se) and η = 0.14, with Vzz in 10²¹ V/m².", "No quadrupole coupling is given as a value, since the f shell may be partly filled, and this calculation can't be relied on for which of its orbitals are filled.", "No hyperfine field is given, since at Np it usually comes mostly from the 5f electrons' orbital moment, which needs spin–orbit coupling."]}, "run_times": {"this_property": ["r²SCAN+rVV10 single point with electric field gradients (24 atoms, 80 k-points, spin-polarised, 800 eV cutoff): 21 min on 32 vCPUs (Intel Xeon)."]}}